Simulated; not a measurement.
{"material": "amorphous CaZrO₃ on Ge", "family": "amorphous insulators on silicon, germanium and other cubic channels", "design": {"channel": "Ge", "host": "Ca", "guest": "Zr", "share": 0.5, "nitrogen": 0}, "what": "one cell of amorphous CaZrO₃", "formula": "Ca21Zr21O63", "method": "Quenched from the melt with the learned potential PET-MAD, which also gave the vibrations, and relaxed with its cell in r²SCAN (our DFT code). The gap with vibrations is from one snapshot, so its difference from the gap at rest is noisy. A gap is at Γ. It passes over one filled level for every 20 anions, and up to as many empty ones that are spread over fewer than ten atoms. The optical permittivity is from r²SCAN in VASP.", "check_against_measurements": {"summary": "This method failed its check, against internal photoemission from one group on 12 channels and photoemission from seven groups on silicon. Between channels, a change in the insulator's conduction edge over the channel's valence edge was 0.68 eV off (root mean square), where 0.5 was allowed and predicting no change gives 0.70. A change of insulator was 0.69 eV off for electrons, against 0.64, and 0.87 for holes, against 0.92. Without silica, both were about twice as far off as predicting no change. Against internal photoemission, the conduction edges of insulators other than silica lay 0.5 eV too low on silicon, on average, and 0.5 eV too high on germanium. Barriers for holes were 0.7 eV too high on average, and Al₂O₃'s and HfO₂'s on silicon 0.9 to 2.3 eV too high. Nine of the alloy channels weren't compared, SiGe among them. The channel's gap, which the barrier for electrons subtracts, is unchecked, as are the density, the permittivity and the bonds.", "properties": {}}, "caveats": ["By our own rule, a cell is partly crystallised if its cations' strongest Bragg peak is over half a perfect crystal's. Glassy ones have 0.15 to 0.4 of it, and some lie between.", "The hybrid's gaps of these glasses can miss those of real films by about 2 eV either way. Silica's is 9.9 eV against a measured 8.9 (Afanas'ev and Stesmans, 2000)."], "quench_ps": 13.8, "partly_crystallised": false, "density_g_cm3": 4.071, "optical_permittivity_zz": 3.639, "gap_ev": {"r2scan": 4.301, "hse06": 5.311, "dielectric_dependent_pbe0": 6.285, "dielectric_dependent_pbe0_with_vibrations": 6.092}, "cations": {"Ca": {"anions_around": 5.81, "median_bond_angstrom": 2.383}, "Zr": {"anions_around": 5.905, "median_bond_angstrom": 2.104}}, "largest_force_left_ev_angstrom": 0.03, "structure_from_learned_potential": {"lattice_angstrom": [[11.554, 0.0, 0.0], [0.0, 11.554, 0.0], [0.0, 0.0, 11.554]], "sites_fractional": [["Ca", 0.155, 0.1972, 0.2696], ["O", 0.5061, 0.9582, 0.7419], ["O", 0.4853, 0.3194, 0.1642], ["Ca", 0.5267, 0.8306, 0.9051], ["Zr", 0.6531, 0.9642, 0.1128], ["O", 0.0314, 0.2825, 0.643], ["O", 0.5375, 0.0461, 0.2371], ["Zr", 0.0817, 0.4898, 0.152], ["O", 0.3031, 0.4314, 0.2736], ["O", 0.0369, 0.5786, 0.7213], ["O", 0.2566, 0.2321, 0.4325], ["O", 0.2065, 0.673, 0.4656], ["O", 0.3961, 0.5373, 0.4583], ["O", 0.7064, 0.9114, 0.9606], ["Zr", 0.6423, 0.0367, 0.645], ["Ca", 0.9254, 0.55, 0.8941], ["Zr", 0.1996, 0.2081, 0.5869], ["O", 0.1021, 0.0623, 0.5792], ["Ca", 0.6619, 0.2373, 0.8966], ["Zr", 0.7196, 0.8602, 0.448], ["O", 0.5744, 0.7307, 0.425], ["Ca", 0.4144, 0.1162, 0.4144], ["Ca", 0.9293, 0.1334, 0.4974], ["Zr", 0.0594, 0.7665, 0.1558], ["O", 0.8709, 0.2304, 0.3144], ["O", 0.7122, 0.3193, 0.1571], ["O", 0.5738, 0.4572, 0.6672], ["Zr", 0.9383, 0.9961, 0.2473], ["O", 0.3399, 0.8979, 0.446], ["O", 0.2407, 0.8928, 0.7312], ["O", 0.5779, 0.1888, 0.7248], ["O", 0.0046, 0.6252, 0.0638], ["Ca", 0.8784, 0.7648, 0.6924], ["Ca", 0.3946, 0.5598, 0.8854], ["O", 0.5954, 0.1129, 0.0241], ["Zr", 0.87, 0.2359, 0.1281], ["O", 0.4032, 0.7211, 0.2692], ["O", 0.7262, 0.4257, 0.4768], ["O", 0.2703, 0.2926, 0.7264], ["Zr", 0.3185, 0.6711, 0.1116], ["Ca", 0.1906, 0.704, 0.68], ["O", 0.7457, 0.5065, 0.9762], ["Ca", 0.3851, 0.4278, 0.6234], ["Ca", 0.3729, 0.9193, 0.2199], ["Zr", 0.2123, 0.5066, 0.4012], ["Zr", 0.3779, 0.9234, 0.6302], ["O", 0.0435, 0.8236, 0.595], ["Ca", 0.3898, 0.151, 0.8077], ["O", 0.9662, 0.8983, 0.099], ["O", 0.5481, 0.403, 0.9265], ["Zr", 0.6563, 0.3129, 0.5902], ["Zr", 0.6206, 0.4464, 0.0859], ["Ca", 0.6916, 0.145, 0.3419], ["Ca", 0.678, 0.5952, 0.5544], ["O", 0.7048, 0.8366, 0.26], ["O", 0.397, 0.746, 0.6208], ["O", 0.6477, 0.5487, 0.2373], ["O", 0.5725, 0.9865, 0.498], ["O", 0.3863, 0.0086, 0.9979], ["O", 0.9859, 0.8548, 0.8312], ["O", 0.011, 0.8238, 0.3121], ["O", 0.9138, 0.0793, 0.7406], ["O", 0.8584, 0.2012, 0.947], ["O", 0.1358, 0.0638, 0.8582], ["O", 0.055, 0.057, 0.3535], ["O", 0.5341, 0.2709, 0.4672], ["O", 0.7466, 0.9002, 0.6248], ["O", 0.2174, 0.8315, 0.1238], ["Zr", 0.0647, 0.9688, 0.7287], ["O", 0.1638, 0.3357, 0.1263], ["O", 0.7846, 0.6013, 0.7378], ["Zr", 0.3877, 0.7152, 0.4536], ["Zr", 0.5844, 0.7123, 0.2421], ["O", 0.8227, 0.9899, 0.3926], ["O", 0.0339, 0.3648, 0.8624], ["Zr", 0.4399, 0.1409, 0.0997], ["O", 0.7409, 0.1615, 0.5535], ["O", 0.5578, 0.6491, 0.8433], ["O", 0.2724, 0.5323, 0.7435], ["O", 0.813, 0.7198, 0.4874], ["O", 0.9344, 0.3995, 0.1364], ["O", 0.3431, 0.7358, 0.9535], ["O", 0.7722, 0.3351, 0.7486], ["Ca", 0.2364, 0.9074, 0.9396], ["Ca", 0.4987, 0.4158, 0.3414], ["O", 0.2392, 0.5271, 0.0344], ["O", 0.0408, 0.496, 0.3365], ["Zr", 0.9179, 0.2492, 0.7802], ["O", 0.1743, 0.6334, 0.2239], ["Ca", 0.8863, 0.9868, 0.9409], ["O", 0.7905, 0.0641, 0.1651], ["Ca", 0.1339, 0.2149, 0.9761], ["Ca", 0.9987, 0.6859, 0.451], ["Zr", 0.6584, 0.5192, 0.8186], ["Ca", 0.8353, 0.4248, 0.315], ["O", 0.0137, 0.1316, 0.1325], ["O", 0.3187, 0.1063, 0.2257], ["O", 0.3369, 0.2504, 0.992], ["O", 0.4536, 0.5463, 0.0982], ["Ca", 0.1379, 0.9154, 0.4493], ["O", 0.3424, 0.0956, 0.6126], ["O", 0.1886, 0.4222, 0.5484], ["Zr", 0.3344, 0.3907, 0.1036], ["Zr", 0.1282, 0.4347, 0.7219], ["O", 0.5319, 0.8191, 0.1115]]}, "structure_after_r2scan": {"lattice_angstrom": [[11.625, 0.143, 0.037], [0.143, 11.633, 0.209], [0.037, 0.209, 11.364]], "sites_fractional": [["Ca", 0.1497, 0.1929, 0.2695], ["O", 0.5034, 0.9584, 0.7481], ["O", 0.4843, 0.3165, 0.1699], ["Ca", 0.5369, 0.8283, 0.9075], ["Zr", 0.6561, 0.9677, 0.1121], ["O", 0.0315, 0.285, 0.6391], ["O", 0.5418, 0.0508, 0.2379], ["Zr", 0.087, 0.4885, 0.1561], ["O", 0.2996, 0.4373, 0.271], ["O", 0.0389, 0.5787, 0.7214], ["O", 0.2477, 0.2285, 0.4308], ["O", 0.2068, 0.6804, 0.4695], ["O", 0.3924, 0.5397, 0.4581], ["O", 0.7114, 0.9143, 0.9599], ["Zr", 0.6384, 0.0364, 0.6472], ["Ca", 0.9282, 0.5399, 0.9035], ["Zr", 0.1952, 0.205, 0.589], ["O", 0.1009, 0.0614, 0.5764], ["Ca", 0.6625, 0.238, 0.8946], ["Zr", 0.7149, 0.8639, 0.4503], ["O", 0.5749, 0.7307, 0.4276], ["Ca", 0.4124, 0.1221, 0.4137], ["Ca", 0.923, 0.1249, 0.4981], ["Zr", 0.0583, 0.7653, 0.1565], ["O", 0.8798, 0.2275, 0.3121], ["O", 0.7144, 0.3166, 0.1657], ["O", 0.5738, 0.4609, 0.6667], ["Zr", 0.9376, 0.9937, 0.2469], ["O", 0.3407, 0.8962, 0.4461], ["O", 0.2387, 0.8912, 0.7297], ["O", 0.577, 0.1887, 0.7264], ["O", 0.0049, 0.6261, 0.0687], ["Ca", 0.8757, 0.7651, 0.6994], ["Ca", 0.3998, 0.5682, 0.8786], ["O", 0.5879, 0.1101, 0.015], ["Zr", 0.8778, 0.2397, 0.1224], ["O", 0.4071, 0.7197, 0.2677], ["O", 0.7184, 0.4217, 0.4667], ["O", 0.2646, 0.2851, 0.7312], ["Zr", 0.3186, 0.6674, 0.1145], ["Ca", 0.1903, 0.7027, 0.6858], ["O", 0.7486, 0.4965, 0.9762], ["Ca", 0.3867, 0.4163, 0.6218], ["Ca", 0.3696, 0.9197, 0.2137], ["Zr", 0.2142, 0.5162, 0.3994], ["Zr", 0.3808, 0.9219, 0.6309], ["O", 0.04, 0.8244, 0.5989], ["Ca", 0.3969, 0.1457, 0.8095], ["O", 0.9677, 0.9005, 0.0985], ["O", 0.5522, 0.4036, 0.9267], ["Zr", 0.6503, 0.3123, 0.589], ["Zr", 0.6208, 0.4443, 0.087], ["Ca", 0.6961, 0.155, 0.3265], ["Ca", 0.6833, 0.5914, 0.5487], ["O", 0.7071, 0.8387, 0.2615], ["O", 0.3984, 0.7438, 0.627], ["O", 0.6466, 0.5529, 0.2313], ["O", 0.5638, 0.9812, 0.5054], ["O", 0.3758, 0.0153, 0.006], ["O", 0.981, 0.8553, 0.8337], ["O", 0.0098, 0.8201, 0.3148], ["O", 0.9119, 0.0834, 0.7327], ["O", 0.8544, 0.2031, 0.9441], ["O", 0.1261, 0.0609, 0.8591], ["O", 0.0526, 0.0494, 0.3517], ["O", 0.5118, 0.287, 0.4836], ["O", 0.7471, 0.9041, 0.6284], ["O", 0.2162, 0.8281, 0.1241], ["Zr", 0.0623, 0.9665, 0.7285], ["O", 0.1685, 0.334, 0.1236], ["O", 0.789, 0.5957, 0.7345], ["Zr", 0.3876, 0.7161, 0.4579], ["Zr", 0.5888, 0.7169, 0.244], ["O", 0.8183, 0.9899, 0.3907], ["O", 0.0328, 0.3603, 0.8611], ["Zr", 0.4394, 0.1437, 0.1027], ["O", 0.7283, 0.1602, 0.5423], ["O", 0.5669, 0.6504, 0.8457], ["O", 0.2735, 0.5254, 0.7449], ["O", 0.8112, 0.7243, 0.4931], ["O", 0.9407, 0.4006, 0.13], ["O", 0.3497, 0.7383, 0.9557], ["O", 0.7703, 0.3324, 0.7407], ["Ca", 0.2393, 0.909, 0.9395], ["Ca", 0.4967, 0.4237, 0.3411], ["O", 0.2373, 0.5316, 0.0344], ["O", 0.0408, 0.4935, 0.3375], ["Zr", 0.9185, 0.2498, 0.776], ["O", 0.1751, 0.6323, 0.2297], ["Ca", 0.8884, 0.992, 0.9403], ["O", 0.792, 0.0686, 0.159], ["Ca", 0.1454, 0.2151, 0.9693], ["Ca", 0.9964, 0.6865, 0.4626], ["Zr", 0.6621, 0.5171, 0.816], ["Ca", 0.843, 0.4212, 0.3141], ["O", 0.0165, 0.1326, 0.1266], ["O", 0.3188, 0.1064, 0.2296], ["O", 0.3435, 0.2563, 0.9879], ["O", 0.4522, 0.5411, 0.094], ["Ca", 0.1398, 0.9093, 0.4503], ["O", 0.3417, 0.0928, 0.614], ["O", 0.1913, 0.4235, 0.5466], ["Zr", 0.3359, 0.3912, 0.1002], ["Zr", 0.1305, 0.433, 0.7203], ["O", 0.5373, 0.8279, 0.112]]}, "run_times": ["r²SCAN and HSE06 on the channel's crystal in our DFT code (8 atoms): 44 s on 16 vCPUs (Intel Xeon).", "melt, quench and vibrations of the glass with PET-MAD, 6 runs (105 atoms): 1,659 to 1,747 s each on 4 vCPUs (AMD EPYC).", "r²SCAN relaxation of the glass in our DFT code, 6 runs (105 atoms): 138 to 1,186 s each on 16 vCPUs (AMD EPYC, Intel Xeon).", "levels of the glass in our DFT code, once with HSE06 and twice with dielectric-dependent PBE0, 6 runs (105 atoms): 215 to 471 s each on 16 vCPUs (AMD EPYC, Intel Xeon).", "melt and quench of the insulator on the channel with PET-MAD, 10 runs (229 atoms): 800 to 1,301 s each on 16 vCPUs (AMD EPYC, Intel Xeon).", "r²SCAN relaxation of the stack in our DFT code, 10 runs (229 atoms): 224 to 701 s each on 16 vCPUs (AMD EPYC, Intel Xeon)."]}